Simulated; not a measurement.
{"formula": "Ag3AlSn", "space_group": "P2_1/m", "property": "orbital make-up of the electronic states", "method": {"name": "r²SCAN, with Löwdin's projections of the states", "program": "our DFT code", "known_error": "In our tests on 61 crystals, our DFT code and VASP agreed within 0.05 eV on a centre and 1 point on a share nine times in ten, but another choice of orbitals often changes a share by 10 to 60% of itself, and typically moves a centre by 0.1 eV, or by 0.3 for an early metal's d and 0.7 for a metal's p."}, "notes": ["Our DFT code projects the states on free atoms' orbitals, made orthogonal by Löwdin's method, and our own script averages over energy, so counts and shares are approximate.", "A shell's centre is the mean energy of the middle 80% of its filled states, over all its element's atoms, and its marks are the means around their 10% and 90% points. Its count includes its share of the bonds, so a formally empty shell has one too.", "Energies are from the Fermi level, and states are counted down to −12 eV, or −17 for Al 3p, Sn 5s and Sn 5p. A shell may have gaps between its marks, so its centre is a mean and needn't be a level. Weight in a distant band can pull a mark far out, and the centre too.", "Densities of states are of both spins, and are converged to about 5%, except beside narrow peaks and in dips. Those at the Fermi level are averaged over about 0.1 eV, so beside a steep edge they take in its tail.", "The rest of the states lies in shells that aren't named, such as most elements' outer s, or in no orbital, as between the atoms. Most metals' empty p shells aren't projected on, so their neighbours' counts and shares take in part of that weight.", "These states are calculated without spin–orbit coupling, which would split Sn 5p.", "The remaining notes are on the crystal's structure and ground state.", "r²SCAN puts grey tin, the reference for Sn, about 0.1 eV per atom too far below white tin, the metal (against the real difference in Mehl et al., arXiv:2010.07168). So a metal's formation energy can be about 0.1 eV too high for each Sn atom, as our fit to measured intermetallics also finds, with a wide scatter. That changes its energy above the hull only where elemental Sn is a competing phase."], "structure": {"cell": {"a": 6.542, "b": 4.081, "c": 7.008, "beta": 96.02}, "sites": [["Ag", "2e", 0.0617, 0.25, 0.1516], ["Ag", "2e", 0.6468, 0.25, 0.9327], ["Ag", "2e", 0.8212, 0.25, 0.5569], ["Al", "2e", 0.445, 0.25, 0.3529], ["Sn", "2e", 0.2361, 0.25, 0.754]], "relaxed_in": "r²SCAN", "starting_structure": "a calculated one from the Alexandria database"}, "values": {"filled_shells": {"Ag 4d": {"electrons_per_atom": 9.8, "centre_eV": -5.34, "lower_mark_eV": -6.4, "upper_mark_eV": -4.1}, "Al 3p": {"electrons_per_atom": 2.3, "centre_eV": -3.99, "lower_mark_eV": -8.4, "upper_mark_eV": -0.7}, "Sn 5s": {"electrons_per_atom": 1.6, "centre_eV": -7.34, "lower_mark_eV": -9.9, "upper_mark_eV": -1.8}, "Sn 5p": {"electrons_per_atom": 3.0, "centre_eV": -3.45, "lower_mark_eV": -6.9, "upper_mark_eV": -0.6}}, "states_at_the_fermi_level_per_eV_per_atom": 0.32, "mean_states_per_eV_per_atom_in_ranges_from_the_fermi_level": {"−1.5 to 0 eV": 0.33, "−0.3 to 0 eV": 0.31, "0 to 0.3 eV": 0.29, "0 to 1.5 eV": 0.29}, "shares_at_the_fermi_level_percent": {"Sn 5p": 31, "Al 3p": 22, "Ag 4d": 11, "Sn 5s": 5, "the rest": 30}, "states_at_the_fermi_level_per_eV_per_atom_of_its_element": {"Ag 4d": 0.06, "Al 3p": 0.35, "Sn 5s": 0.081, "Sn 5p": 0.5}}, "ground_state": {"method": "r²SCAN", "program": "our DFT code", "energy_above_hull_meV_per_atom": 117, "magnetic_order": "none"}, "notes_on_the_results": {"notes": ["Within 1.5 eV of the Fermi level the density of states, per eV and atom and averaged over about 0.1 eV, is highest (0.36) at −1.25 eV. Within 1.5 eV of the Fermi level it is lowest (0.25) at +0.40 eV."]}, "run_times": {"this_property": ["Our DFT code, r²SCAN single point with density of states (10 atoms, 270 k-points, 1,600-point k-mesh for the density of states): 38 s on 16 vCPUs (AMD EPYC)."]}}